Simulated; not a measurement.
{"formula": "InCr(BO3)2", "space_group": "R-3", "property": "dielectric response", "method": {"name": "r²SCAN+U (U = 1 eV on Cr) finite displacements for the vibrations and the Born charges, by forces and Berry phases, and HSE06 perturbation theory for the electronic permittivity, at 0 K, in its magnetic order", "program": "dft", "known_error": "In our tests of this method on magnetic insulators in which HSE06 gave a value, most of them with a U, the electronic permittivity was typically 5% from the measured one (12 crystals, whose mean errors reached 10%), and the static one typically 7% (15, many measured at room temperature, whose mean errors reached 21%)."}, "notes": ["Perturbation theory here doesn't take r²SCAN with spin, so the electronic permittivity is HSE06's, on the same structure.", "The indices and the reflectance, at normal incidence, hold well below the gap and above the vibrations, and the polarisability is by Clausius and Mossotti's relation. A single permittivity is a mean over directions, and the single index and the reflectance follow from the mean electronic permittivity. The principal indices are listed lowest first, and the birefringence is their spread.", "Tensors have x along a and y in the plane of a and b, and a Born tensor is that of the atom at its site's listed position, with a row for each direction of the field.", "The listed frequencies are harmonic, at Γ and transverse, with each degenerate set given once. Stability away from Γ wasn't calculated.", "The remaining notes are on the crystal's structure and ground state.", "In our tests on oxides, the gap in r²SCAN with a U missed measured ones by 0.5 eV on average, and was about as often too wide as too narrow.", "r²SCAN+U can choose the wrong magnetic order, or give one to a crystal that really has none."], "caution": "The crystal's structure or ground state is in some doubt; see the notes after the results.", "values": {"static_permittivity": 8.54, "electronic_permittivity": 3.66, "ionic_permittivity": 4.88, "refractive_index": 1.91, "principal_refractive_indices": [1.835, 1.95, 1.95], "birefringence": 0.115, "reflectance_below_the_gap": 0.098, "electronic_polarisability_Å3_per_formula_unit": 10.7, "static_permittivity_tensor": [[8.7, 0, 0], [0, 8.7, 0], [0, 0, 8.21]], "electronic_permittivity_tensor": [[3.8, 0, 0], [0, 3.8, 0], [0, 0, 3.37]], "born_charges_e": [{"site": "In", "mean": 3.62, "tensor": [[3.51, -0.03, 0], [0.03, 3.51, 0], [0, 0, 3.84]]}, {"site": "Cr", "mean": 3.31, "tensor": [[3.38, 0, 0], [0, 3.38, 0], [0, 0, 3.18]]}, {"site": "B", "mean": 2.3, "tensor": [[3.04, 0.14, 0], [-0.14, 3.04, 0], [0, 0, 0.83]]}, {"site": "O", "mean": -1.92, "tensor": [[-1.72, 0.23, 0.4], [0.32, -2.6, 0.39], [0.32, 0.3, -1.45]]}], "infrared_active_frequencies_cm-1": [188, 211, 281, 338, 427, 444, 670, 717, 950, 1234], "permittivity_that_each_adds": [1.11, 1.08, 0.03, 0.05, 1.32, 0.26, 0.14, 0.23, 0.0, 0.66], "other_optical_frequencies_cm-1": [265, 336, 408, 496, 657, 745, 941, 1253], "highest_polar_longitudinal_frequency_cm-1": 1398}, "structure": {"cell": {"a": 4.711, "c": 14.91}, "sites": [["In", "3a", 0, 0, 0], ["Cr", "3b", 0, 0, 0.5], ["B", "6c", 0, 0, 0.2443], ["O", "18f", 0.0196, 0.3012, 0.2458]], "relaxed_in": "r²SCAN+U (U = 1 eV on Cr)", "starting_structure": "a calculated one, made by putting other elements into a structure from the Materials Project or the Crystallography Open Database and relaxing it with the learned potential PET-OMat"}, "ground_state": {"method": "r²SCAN+U", "program": "dft", "energy_above_hull_meV_per_atom": 0, "magnetic_order": "ferromagnetic", "kind_of_order_is_decided_in_this_method": false}, "notes_on_the_results": {"notes": ["Of the 4.88 that the ions add to the mean permittivity, 1.32 comes from the vibration at 427 cm⁻¹ (kinetic energy 47% Cr and 43% O), 1.11 from that at 188 cm⁻¹ (46% In, 39% O and 12% Cr) and 1.08 from that at 211 cm⁻¹ (49% O and 46% In). The polar vibrations' mean frequency, weighted by what each adds and taken over inverse squares, is 272 cm⁻¹.", "The lowest optical vibration's kinetic energy is 46% In, 39% O and 12% Cr, and the highest one's 75% B and 25% O.", "The structure's symmetry forbids piezoelectricity.", "For comparison, the crystal was relaxed again and calculated wholly in PBEsol, with a U of 2.8 eV on Cr. Its volume there is 0.3% smaller. Its gap on the k-mesh is then 3.01 eV. That gives a mean electronic permittivity of 4.27 and a static one of 9.28, with the lowest vibration at 182 cm⁻¹. That relaxation, and any run in PBEsol with phonons or Berry phases, count in this record's times, but not in its values.", "The remaining notes are on the crystal's structure and ground state.", "The magnetic order is undecided, since the lowest states are too close to rank with confidence.", "The gap depends on the order: in r²SCAN+U and on the same k-points, another state, with opposed spins and no net moment, has a gap that is 0.18 eV wider."]}, "run_times": {"this_property": ["r²SCAN+U finite-difference Γ-point phonons with their ground state (10 atoms, 100 k-points, spin-polarised): 22 s on 16 vCPUs (AMD EPYC).", "r²SCAN+U single point with Berry-phase polarisation, 11 runs (10 atoms, 5×5×5 k-mesh, spin-polarised): 9 to 32 s each on 4 vCPUs (Intel Xeon), summing to 5.1 min.", "HSE06 single point (10 atoms, 25 k-points, spin-polarised): 4 s on 16 vCPUs (AMD EPYC).", "HSE06 DFPT permittivity and Born charges with their ground state (10 atoms, 25 k-points, further k-points of its own for the field's response, spin-polarised): 35 s on 16 vCPUs (Intel Xeon).", "PBEsol+U single point, 2 runs (10 atoms, spin-polarised): 8 s (100 k-points) and 13 s (448 k-points) on 4 vCPUs (AMD EPYC).", "PBEsol+U relaxation (10 atoms, 100 k-points, spin-polarised, 5 steps): 11 s on 4 vCPUs (AMD EPYC).", "PBEsol+U single point with band energies (10 atoms, 448 k-points, bands at 141 k-points, spin-polarised): 10 s on 16 vCPUs (AMD EPYC).", "PBEsol+U single point with band energies, 2 runs (10 atoms, 448 k-points, spin-polarised): 14 s (bands at 38 k-points) and 15 s (bands at 57 k-points) on 4 vCPUs (AMD EPYC).", "PBEsol+U DFPT Γ-point phonons, permittivity and Born charges with their ground state (10 atoms, 100 k-points, further k-points of its own for the field's response, spin-polarised): 13 s on 16 vCPUs (AMD EPYC).", "Together these used 47 vCPU-minutes."]}}